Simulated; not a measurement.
{"formula": "Zr2PdPt5", "space_group": "Pbam", "property": "relaxed structure and formation energy", "method": {"name": "r²SCAN", "program": "our DFT code", "known_error": "On alloys and other crystals with few anions or none in our tests, it missed measured formation enthalpies by 0.05 eV per atom and volumes by 1.5% on average. Its competing phases and elements may have used any of our builds. Put on one zero, their energies agreed within 0.13 meV per atom in nine of ten, but about one magnetic run in fifty ended in another state."}, "notes": ["A learned potential took the relaxation's first steps, and DFT finished it. No distortion of lower symmetry was looked for, except any that an order of spins or orbitals brings, so the crystal may be unstable against one.", "The values with spin–orbit coupling rest on a further run, with no atom moved. All the others leave it out. In our tests on six compounds, our DFT code and VASP differed by 0.01 eV per atom on average in the coupling's effect on the formation energy.", "The hull is built from a list of measured and predicted phases of these elements, in the same method. Most of those were relaxed by a learned potential and then loosely by DFT, which in a few left the potential's cell as it was.", "In our tests the cohesive energies of 22 transition metals missed by 0.4 eV per atom on average, and a compound carries its elements' errors in proportion.", "The states at the Fermi level are averaged over about 0.1 eV.", "A label such as Pt1 counts that element's sites, in the structure's order.", "The formation energy is relative to ω-Zr (lower in r²SCAN than its usual form), fcc Pd (ferromagnetic in r²SCAN, unlike the real metal; the moments lower that metal by about 10 meV per Pd atom) and fcc Pt.", "Our list of phases has no other structure of this formula, so none was compared."], "values": {"formation_energy_eV_per_atom": -1.071, "energy_above_hull_meV_per_atom": 6, "cohesive_energy_eV_per_atom": 6.56, "band_gap_eV": 0.0, "states_at_fermi_level_per_eV_per_atom": 0.13, "unenhanced_sommerfeld_coefficient_mJ_per_K2_per_mol_of_atoms": 0.31, "density_g_per_cm3": 16.19, "volume_Å3_per_atom": 16.21, "magnetic_order": "none", "formation_energy_with_spin_orbit_eV_per_atom": -1.045, "band_gap_with_spin_orbit_eV": 0.0, "states_at_fermi_level_with_spin_orbit_per_eV_per_atom": 0.12, "dimensions_of_bonding": 3, "is_polar": false, "nearest_neighbours_Å": {"Zr–Pt": 2.83, "Pd–Pt": 2.84, "Pt–Pt": 2.84}, "neighbours": {"Zr": "10 Pt (1 at 2.83, 6 at 2.84 and 3 at 2.85 Å) and 2 Pd at 2.84 Å [cuboctahedron]", "Pd": "8 Pt at 2.84 Å and 4 Zr at 2.84 Å [cuboctahedron]", "Pt1": "6 Pt at 2.84 Å, 2 Pd at 2.84 Å and 4 Zr at 2.84 Å [cuboctahedron]", "Pt2": "4 Zr (1 at 2.83, 2 at 2.84 and 1 at 2.85 Å), 2 Pd at 2.84 Å and 6 Pt (2 at 2.84 and 4 at 2.85 Å) [cuboctahedron]", "Pt3": "7 Pt (3 at 2.84 and 4 at 2.85 Å), 4 Zr (2 at 2.84 and 2 at 2.85 Å) and 1 Pd at 2.84 Å [cuboctahedron]"}, "lowest_mixture_of_other_formulas": [{"formula": "ZrPt3", "space_group": "P6_3/mmc", "share_of_atoms": 0.5, "formation_energy_eV_per_atom": -1.119, "structure_is_from": "the Materials Project"}, {"formula": "ZrPdPt2", "space_group": "P4/mmm", "share_of_atoms": 0.5, "formation_energy_eV_per_atom": -1.035, "structure_is_from": "OQMD"}], "energy_above_that_mixture_meV_per_atom": 6}, "structure": {"cell": {"a": 5.677, "b": 11.359, "c": 4.023}, "sites": [["Zr", "4g", 0.2491, 0.375, 0], ["Pd", "2b", 0, 0, 0.5], ["Pt", "2d", 0, 0.5, 0.5], ["Pt", "4g", 0.2494, 0.1244, 0], ["Pt", "4h", 0.0002, 0.7498, 0.5]], "relaxed_in": "r²SCAN", "before_relaxation": {"source": "a calculated one from the Alexandria database", "space_group": "Pbam", "cell": {"a": 5.709, "b": 11.423, "c": 4.067}, "sites": [["Zr", "4g", 0.2489, 0.3749, 0], ["Pd", "2b", 0, 0, 0.5], ["Pt", "2d", 0, 0.5, 0.5], ["Pt", "4g", 0.2494, 0.1245, 0], ["Pt", "4h", 0.0002, 0.7497, 0.5]]}}, "notes_on_the_results": {"notes": ["No lower state came from starting with parallel spins.", "Its electrons could fill whole bands, but these overlap the next by at least 0.85 eV."]}, "run_times": {"relaxation_and_ground_state": ["The learned potential PET-MAD, first guess at the structure, which DFT may not use (16 atoms): 11 s on 4 vCPUs (AMD EPYC).", "Our DFT code, r²SCAN single point, 2 runs (16 atoms): 24 s (150 k-points, light settings) and 40 s (32 k-points, spin-polarised) on 4 vCPUs (Intel Xeon).", "Our DFT code, r²SCAN single point, 3 runs (16 atoms): from 13 s to 17 s (both of those: 150 k-points, spin-polarised, light settings) on 16 vCPUs, summing to 43 s.", "Our DFT code, r²SCAN relaxation, 2 runs (16 atoms): 20 s (140 k-points, 5 steps) and 25 s (324 k-points, 3 steps) on 16 vCPUs (Intel Xeon).", "Our DFT code, r²SCAN single point with band energies (16 atoms, 180 k-points, bands at 170 k-points): 35 s on 16 vCPUs (Intel Xeon).", "Our DFT code, r²SCAN single point with density of states (16 atoms, 72 k-points, 576-point k-mesh for the density of states): 11 s on 16 vCPUs (AMD EPYC).", "Our DFT code, r²SCAN+SOC single point with density of states (16 atoms, 72 k-points, 576-point k-mesh for the density of states): 85 s on 16 vCPUs (Intel Xeon).", "Together these used 63 vCPU-minutes."]}}